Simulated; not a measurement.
{"formula": "Ga4Sb3As", "space_group": "P-43m", "property": "point defect", "of": {"defect": "Dy on Ga's site"}, "method": {"name": "r²SCAN+rVV10 supercell at one k-point, searched from several starting structures in PBEsol, corrected for its size, and set against HSE06's band edges, with the 4f electrons of Dy held in the core, as many as Dy³⁺ has", "program": "VASP 6.6.1, with our DFT code for the band edges and the permittivity, and pydefect 0.10.1 for the correction", "known_error": "This sort of defect wasn't checked systematically, but donors' levels deeper than 0.1 eV were 0.4 eV from measured ones on average, and anion vacancies' 0.6 eV; any level at which the 4f shell of Dy gains or loses an electron is missing, and so is any charge that needs one; formation energies were 0.5 eV off for Schottky and Frenkel pairs, nearly all in halides, and a like calculation of neutral oxygen vacancies was 0.8 eV off."}, "notes": ["Charges from +2 to −2 were calculated, in a supercell of 48 atoms whose images lie 10.4 Å apart. There, at one mean-value k-point, away from Γ, VASP relaxed 17 defect structures with PBEsol, and then, with r²SCAN+rVV10, the best at each charge that the defect held. A relaxation stops, often at its first step in the second functional, once it is predicted to gain under 4 meV more in the first or 8 meV in the second, and that gain is counted. One that runs out of steps may have up to 50 meV left. The size correction (after Kumagai and Oba) uses a static permittivity of 14.5, from our DFT code's perturbation theory with r²SCAN. That functional gives this crystal a direct gap of only 0.37 eV, so the permittivity is a rough one, from a coarse k-mesh that avoids the points of high symmetry.", "The 4f electrons of Dy are held in the core, so any band edge, level or trapping that they would bring is left out.", "The remaining notes are on the crystal's structure and ground state.", "With spin–orbit coupling a gap in r²SCAN+rVV10 is usually too narrow, so it needn't be nearer the real one than the gap without."], "caution": "Some of these results are doubtful; see the notes after them.", "values": {"host_band_gap_eV": 0.47, "stable_charges": [0], "transition_levels": [], "formation_energy_with_fermi_level_at_valence_band_top_eV": {"+1": 3.02, "0": 2.7, "-1": 4.01}, "formation_energy_with_fermi_level_in_mid_gap_eV": 2.7, "growth_for_these_energies": {"favours_the_defect": "most", "chemical_potentials_from_elements_at_0_K_eV": {"Dy": -3.21, "Ga": -0.41}, "in_equilibrium_with": ["the phases into which the crystal would decompose, in its place", "solid GaSb from the Materials Project", "solid DyAs from the Materials Project"]}}, "structure": {"cell": {"a": 5.993}, "sites": [["Ga", "4e", 0.241, 0.241, 0.241], ["Sb", "3c", 0, 0.5, 0.5], ["As", "1a", 0, 0, 0]], "relaxed_in": "r²SCAN+rVV10", "starting_structure": "an ordered model of a disordered alloy, made by putting other elements into a structure from the Materials Project or the Crystallography Open Database and relaxing it with the learned potential PET-OMat"}, "ground_state": {"method": "r²SCAN+rVV10", "program": "our DFT code", "energy_above_hull_meV_per_atom": 24, "magnetic_order": "none"}, "notes_on_the_results": {"notes": ["Aligned by the mean electrostatic potential, HSE06's valence-band top lies 0.14 eV below r²SCAN+rVV10's, and its conduction-band bottom 0.23 eV above r²SCAN+rVV10's, whose gap is 0.10 eV with the supercell's settings. Spin–orbit coupling is left out, and may narrow that gap by up to a few tenths of an eV. Unless it is said below, a deep level stays put while those edges move, so its depth changes by that edge's shift.", "The defect is neutral at every Fermi level, with no level in the gap. No positive state was found to be stable in the gap (though the crossing (+1/0) lies only 0.32 eV inside the valence band).", "At a charge of 0, it has 2 As at 2.78 to 3.26 Å, 4 Sb at 2.92 to 3.27 Å and 3 Ga at 2.94 to 2.97 Å, where Ga had 1 As at 2.50 Å and 3 Sb at 2.63 Å, and lies 2.1 Å off the site.", "These energies put the crystal 24 meV per atom above its competing phases of other formulas, which is within the functional's error, so it is taken as level with them, which narrows the chemical potentials' range or fixes them.", "With the Fermi level at the valence-band top, the formation energy is 3.84 eV at a charge of +2 and 5.48 eV at −2. By these runs those charges are never stable, and in a larger cell the defect may not keep them.", "At a charge of −1, where it isn't stable, the last carriers may be the band's own, which only so small a cell holds near the defect. At a charge of 0 it has moved so far that it is really an interstitial beside a vacancy. An electron that might trap itself beside it wasn't sought. Only the nearest neighbours are listed, so longer bonds may be left out.", "The remaining notes are on the crystal's structure and ground state.", "In r²SCAN+rVV10, a gap as narrow as this crystal's is often half the real one, or less."]}, "run_times": {"this_property": ["Our DFT code, r²SCAN single point, 2 runs (8 atoms): 6 s (54 k-points) and 9 s (256 k-points) on 4 vCPUs (AMD EPYC).", "Our DFT code, r²SCAN single point with band energies, 4 runs (8 atoms): from 7 s (108 k-points, bands at 3 k-points) to 15 s (108 k-points, bands at 51 k-points) on 4 vCPUs (AMD EPYC), summing to 39 s.", "Our DFT code, HSE06 single point with band energies, 2 runs (8 atoms, 5×5×5 k-mesh): 58 s (bands at 3 k-points) and 59 s (bands at 1 k-point) on 16 vCPUs (AMD EPYC).", "Our DFT code, r²SCAN DFPT permittivity and Born charges with their ground state (8 atoms, 54 k-points): 1.9 min on 4 vCPUs (AMD EPYC).", "Our DFT code, r²SCAN DFPT Γ-point phonons with their ground state (8 atoms, 54 k-points): 10 min on 4 vCPUs (AMD EPYC).", "pydefect, finite-size charge corrections, 19 runs: 1 to 2 s each on 4 vCPUs, summing to 37 s.", "Its runs, timed or not, include those on the perfect crystal, and any on an element, but not those behind its hull of competing phases."]}}